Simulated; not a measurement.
{"formula": "C24H20N2O10", "space_group": "P1", "property": "Bader charges", "method": {"name": "r²SCAN+rVV10, with Bader's analysis of the density", "program": "our DFT code", "known_error": "In our tests on over 100 crystals, our DFT code's and VASP's mean charges of an element differed by 0.01 e in the median, and by about 0.3 e at most, in perchlorates, where our DFT code's match a calculation with all the electrons."}, "notes": ["Sites are numbered by element in the order of the structure's list, and are given only where an element's atoms differ by 0.05 e or more.", "A Bader charge is not an oxidation state: in a salt it's usually smaller, and in an alloy it also counts how the atoms share the space.", "Our own script averages the atoms' charges, and gives any maximum of the density on a bond between two like atoms of a non-metal or metalloid to those atoms.", "The remaining notes are on the crystal's structure and ground state.", "In a crystal of molecules, the gap in r²SCAN+rVV10 was typically 35 to 45% narrower than by G₀W₀ in our tests."], "structure": {"cell": {"a": 4.928, "b": 10.126, "c": 11.321, "alpha": 74.09, "beta": 82.23, "gamma": 78.07}, "sites": [["C", "1a", 0, 0, 0], ["C", "1a", 0.002, 0.5021, 0.704], ["C", "1a", 0.0319, 0.8394, 0.0497], ["C", "1a", 0.1136, 0.281, 0.3449], ["C", "1a", 0.1703, 0.0335, 0.3545], ["C", "1a", 0.1962, 0.4116, 0.2987], ["C", "1a", 0.1919, 0.0328, 0.8834], ["C", "1a", 0.2215, 0.747, 0.6329], ["C", "1a", 0.263, 0.1618, 0.3065], ["C", "1a", 0.333, 0.6341, 0.5828], ["C", "1a", 0.4259, 0.4228, 0.2154], ["C", "1a", 0.4991, 0.1776, 0.2214], ["C", "1a", 0.5474, 0.1429, 0.5661], ["C", "1a", 0.5495, 0.4764, 0.8785], ["C", "1a", 0.5789, 0.3054, 0.1771], ["C", "1a", 0.5829, 0.6328, 0.4886], ["C", "1a", 0.6517, 0.5988, 0.8462], ["C", "1a", 0.6704, 0.3657, 0.824], ["C", "1a", 0.8018, 0.1436, 0.4748], ["C", "1a", 0.8721, 0.8138, 0.1765], ["C", "1a", 0.8808, 0.6152, 0.7571], ["C", "1a", 0.8953, 0.3773, 0.7379], ["C", "1a", 0.9394, 0.025, 0.4376], ["C", "1a", 0.9941, 0.7383, 0.7181], ["H", "1a", 0.0783, 0.5005, 0.3294], ["H", "1a", 0.2575, 0.079, 0.0597], ["H", "1a", 0.2831, 0.943, 0.3241], ["H", "1a", 0.2709, 0.0188, 0.7143], ["H", "1a", 0.3193, 0.4351, 0.5824], ["H", "1a", 0.3195, 0.8383, 0.6033], ["H", "1a", 0.4083, 0.8057, 0.1011], ["H", "1a", 0.3722, 0.4645, 0.946], ["H", "1a", 0.4883, 0.5239, 0.1795], ["H", "1a", 0.5568, 0.684, 0.8877], ["H", "1a", 0.5824, 0.2711, 0.8484], ["H", "1a", 0.6178, 0.0867, 0.1941], ["H", "1a", 0.7622, 0.3151, 0.1128], ["H", "1a", 0.7738, 0.3521, 0.4542], ["H", "1a", 0.7839, 0.0419, 0.9794], ["H", "1a", 0.8562, 0.9298, 0.4747], ["H", "1a", 0.8912, 0.7466, 0.3511], ["H", "1a", 0.902, 0.8263, 0.7562], ["H", "1a", 0.9258, 0.801, 0.9902], ["H", "1a", 0.9924, 0.2934, 0.6956], ["O", "1a", 0.0226, 0.7578, 0.2697], ["O", "1a", 0.071, 0.0597, 0.0879], ["O", "1a", 0.1195, 1.0013, 0.7893], ["O", "1a", 0.3098, 0.772, 0.0482], ["O", "1a", 0.3973, 0.0827, 0.8839], ["O", "1a", 0.4281, 0.256, 0.5866], ["O", "1a", 0.4806, 0.0245, 0.612], ["O", "1a", 0.6179, 0.8497, 0.1867], ["O", "1a", 0.6475, 0.5301, 0.444], ["O", "1a", 0.7015, 0.7371, 0.4653], ["N", "1a", 0.2228, 0.5187, 0.618], ["N", "1a", 0.8886, 0.2649, 0.4287]], "relaxed_in": "r²SCAN+rVV10", "starting_structure": "a measured one from the Crystallography Open Database"}, "values": {"mean_charges_e": {"C": 0.41, "H": 0.26, "O": -1.24, "N": -1.36}, "charges_of_unlike_sites_e": {"C1": 0.52, "C2": 0.44, "C3": 0.58, "C4": 0.44, "C5": -0.01, "C6": 0.0, "C7": 1.71, "C8": 0.02, "C9": 0.01, "C10": 0.51, "C11": -0.02, "C12": -0.03, "C13": 1.82, "C14": -0.03, "C15": -0.03, "C16": 1.82, "C17": -0.04, "C18": -0.03, "C19": 0.51, "C20": 1.7, "C21": 0.01, "C22": -0.01, "C23": 0.02, "C24": -0.01, "H1": 0.13, "H2": 0.59, "H3": 0.15, "H4": 0.66, "H5": 0.55, "H6": 0.16, "H7": 0.63, "H8": 0.06, "H9": 0.1, "H10": 0.12, "H11": 0.13, "H12": 0.11, "H13": 0.07, "H14": 0.55, "H15": 0.1, "H16": 0.15, "H17": 0.66, "H18": 0.13, "H19": 0.05, "H20": 0.12, "O1": -1.23, "O2": -1.16, "O3": -1.25, "O4": -1.2, "O5": -1.25, "O6": -1.28, "O7": -1.25, "O8": -1.26, "O9": -1.27, "O10": -1.25}, "mean_basin_volumes_Å3": {"C": 9.2, "H": 4.8, "O": 17.1, "N": 12.9}}, "ground_state": {"method": "r²SCAN+rVV10", "program": "our DFT code", "energy_above_hull_meV_per_atom": 198, "magnetic_order": "none"}, "notes_on_the_results": {"notes": ["The basins leave out 3% of the cell, where the density is under 0.001 electrons per bohr³."]}, "run_times": {"this_property": ["Our DFT code, r²SCAN+rVV10 single point with Bader charges (56 atoms, 84 k-points): 50 s on 16 vCPUs (AMD EPYC)."]}}